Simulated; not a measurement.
{"formula": "LiV(PO4)F", "space_group": "P-1", "property": "Bader charges", "method": {"name": "r²SCAN+U (U = 1 eV on V), with Bader's analysis of the density", "program": "our DFT code", "known_error": "In our tests on over 100 crystals, our DFT code's and VASP's mean charges of an element differed by 0.01 e in the median, and by about 0.3 e at most, in perchlorates, where our DFT code's match a calculation with all the electrons."}, "notes": ["A Bader charge is not an oxidation state: in a salt it's usually smaller, and in an alloy it also counts how the atoms share the space.", "Our own script averages the atoms' charges, and gives any maximum of the density on a bond between two like atoms of a non-metal or metalloid to those atoms.", "The remaining notes are on the crystal's structure and ground state.", "In our tests on oxides, the gap in r²SCAN with a U missed measured ones by 0.5 eV on average, and was about as often too wide as too narrow.", "r²SCAN+U can choose the wrong magnetic order, or give one to a crystal that really has none."], "caution": "The crystal's structure or ground state is in some doubt; see the notes after the results.", "values": {"mean_charges_e": {"Li": 0.92, "V": 2.08, "P": 3.89, "O": -1.53, "F": -0.78}, "mean_basin_volumes_Å3": {"Li": 3.2, "V": 7.8, "P": 2.7, "O": 15.1, "F": 13.0}}, "structure": {"cell": {"a": 5.157, "b": 5.307, "c": 7.282, "alpha": 106.8, "beta": 108.91, "gamma": 97.96}, "sites": [["Li", "2i", 0.268, 0.6173, 0.1886], ["V", "1a", 0, 0, 0], ["V", "1b", 0, 0, 0.5], ["P", "2i", 0.3217, 0.6403, 0.7648], ["O", "2i", 0.1236, 0.6623, 0.8878], ["O", "2i", 0.2487, 0.7847, 0.6096], ["O", "2i", 0.3101, 0.3405, 0.6581], ["O", "2i", 0.3685, 0.2424, 0.0782], ["F", "2i", 0.1357, 0.9297, 0.2649]], "relaxed_in": "r²SCAN+U (U = 1 eV on V)", "starting_structure": "a calculated one from the Materials Project"}, "ground_state": {"method": "r²SCAN+U", "program": "our DFT code", "energy_above_hull_meV_per_atom": 0, "magnetic_order": "ferromagnetic", "kind_of_order_is_decided_in_this_method": false}, "notes_on_the_results": {"notes": ["The remaining notes are on the crystal's structure and ground state.", "The magnetic order is undecided, since the lowest states are too close to rank with confidence.", "The gap depends on the order: in r²SCAN+U and on the same k-points, another state, with opposed spins and no net moment, has a gap that is 0.29 eV wider."]}, "run_times": {"this_property": ["Our DFT code, r²SCAN+U single point with Bader charges (16 atoms, 240 k-points, spin-polarised): 42 s on 16 vCPUs (AMD EPYC)."]}}